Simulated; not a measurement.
{"formula": "Sc12Co6Ga", "space_group": "Im-3", "property": "magnetic moments under pressure", "method": {"name": "r²SCAN, from cells of slightly less and more volume with the shape and atoms relaxed, at 0 K", "program": "dft", "known_error": "In our tests of r²SCAN on three strongly magnetic metals, the net moment's fall with pressure was within 12% of the measured one in two of them, but three times too small in YFe₂, and in 29 crystals whose d ln m/d ln V was 1 or more, another meta-GGA found no magnetic order in half, and typically differed by a factor of two in the rest."}, "notes": ["The remaining notes are on the crystal's structure and ground state.", "r²SCAN puts the magnetic metals Cr, Fe and Co too low in energy beside many of their compounds, so one that has been made can seem unstable, most of all where that element is among its competing phases.", "r²SCAN can give a metal moments that are too large, or that the real one lacks, and can choose the wrong order."], "structure": {"cell": {"a": 8.928}, "sites": [["Sc", "24g", 0, 0.1944, 0.2938], ["Co", "12e", 0.12, 0, 0.5], ["Ga", "2a", 0, 0, 0]], "relaxed_in": "r²SCAN", "starting_structure": "a calculated one from the Alexandria database"}, "values": {"log_moment_slope_with_log_volume": 4.35, "hydrostatic_bulk_modulus_GPa": 75.1}, "ground_state": {"method": "r²SCAN", "program": "dft", "energy_above_hull_meV_per_atom": 63, "magnetic_order": "ferrimagnetic"}, "notes_on_the_results": {"notes": ["With 2% less and more volume (steps of 0.02 in ln V), and the shape and atoms relaxed, in the same magnetic order, the pressure changes by +1.57 and −1.43 GPa, which is a bulk modulus of 75.1 GPa.", "The integral of the spin density's size, which is 0.48 μB per atom, changes by −9.08% when squeezed and by +8.31% when stretched, so d ln m/d ln V is 4.35. The net moment changes by −0.076 and +0.109 μB per formula unit."]}, "run_times": {"this_property": ["r²SCAN relaxation in a fixed cell, 3 runs (19 atoms, 256 k-points, spin-polarised, 3 steps): 29 to 54 s each on 16 vCPUs, summing to 2.0 min."]}}